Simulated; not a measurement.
{"formula": "Ba2MgAu3Ge4", "space_group": "P-4m2", "property": "orbital make-up of the electronic states", "method": {"name": "r²SCAN, with Löwdin's projections of the states", "program": "our DFT code", "known_error": "In our tests on 61 crystals, our DFT code and VASP agreed within 0.05 eV on a centre and 1 point on a share nine times in ten, but another choice of orbitals often changes a share by 10 to 60% of itself, and typically moves a centre by 0.1 eV, or by 0.3 for an early metal's d and 0.7 for a metal's p."}, "notes": ["Our DFT code projects the states on free atoms' orbitals, made orthogonal by Löwdin's method, and our own script averages over energy, so counts and shares are approximate.", "A shell's centre is the mean energy of the middle 80% of its filled states, over all its element's atoms, and its marks are the means around their 10% and 90% points. Its count includes its share of the bonds, so a formally empty shell has one too.", "Energies are from the Fermi level, and states are counted down to −12 eV, or −17 for Ba 5p, Ge 4s and Ge 4p. A shell may have gaps between its marks, so its centre is a mean and needn't be a level. Weight in a distant band can pull a mark far out, and the centre too.", "Densities of states are of both spins, and are converged to about 5%, except beside narrow peaks and in dips. Those at the Fermi level are averaged over about 0.1 eV, so beside a steep edge they take in its tail.", "The rest of the states lies in shells that aren't named, such as most elements' outer s, or in no orbital, as between the atoms. Most metals' empty p shells aren't projected on, so their neighbours' counts and shares take in part of that weight.", "The empty d shell of Ba is projected on for the shares, and not for the counts.", "The d shell of Ba is wide enough to take in part of the neighbours' states, so its weight at the Fermi level can be too high.", "These states are calculated without spin–orbit coupling, which would split Au 5d and Ba 5p."], "values": {"filled_shells": {"Ba 5p": {"electrons_per_atom": 6.0, "centre_eV": -13.38, "lower_mark_eV": -13.6, "upper_mark_eV": -12.4}, "Au 5d": {"electrons_per_atom": 9.6, "centre_eV": -4.89, "lower_mark_eV": -6.0, "upper_mark_eV": -3.4}, "Ge 4s": {"electrons_per_atom": 1.7, "centre_eV": -8.17, "lower_mark_eV": -10.2, "upper_mark_eV": -2.7}, "Ge 4p": {"electrons_per_atom": 3.4, "centre_eV": -2.59, "lower_mark_eV": -6.4, "upper_mark_eV": -0.5}}, "states_at_the_fermi_level_per_eV_per_atom": 0.38, "mean_states_per_eV_per_atom_in_ranges_from_the_fermi_level": {"−1.5 to 0 eV": 0.53, "−0.3 to 0 eV": 0.36, "0 to 0.3 eV": 0.34, "0 to 1.5 eV": 0.27}, "shares_at_the_fermi_level_percent": {"Ge 4p": 58, "Ba 5d": 17, "Au 5d": 10, "Ge 4s": 5, "the rest": 10}, "states_at_the_fermi_level_per_eV_per_atom_of_its_element": {"Ba 5d": 0.33, "Au 5d": 0.13, "Ge 4s": 0.048, "Ge 4p": 0.54}}, "structure": {"cell": {"a": 4.578, "c": 11.008}, "sites": [["Ba", "2g", 0, 0.5, 0.2554], ["Mg", "1a", 0, 0, 0], ["Au", "1b", 0.5, 0.5, 0], ["Au", "2g", 0, 0.5, 0.6219], ["Ge", "1c", 0.5, 0.5, 0.5], ["Ge", "1d", 0, 0, 0.5], ["Ge", "2g", 0, 0.5, 0.8627]], "relaxed_in": "r²SCAN", "starting_structure": "a calculated one from the Alexandria database"}, "ground_state": {"method": "r²SCAN", "program": "our DFT code", "energy_above_hull_meV_per_atom": 44, "magnetic_order": "none"}, "notes_on_the_results": {"notes": ["Within 1.5 eV of the Fermi level the density of states, per eV and atom and averaged over about 0.1 eV, is highest (0.70) at −0.95 eV. It stays above half of that from −1.98 to +0.13 eV, which reaches beyond those 1.5 eV. Within 1.5 eV of the Fermi level it is lowest (0.15) at +1.35 eV."]}, "run_times": {"this_property": ["Our DFT code, r²SCAN single point with density of states, 2 runs (10 atoms, 256 k-points, 1,176-point k-mesh for the density of states): 37 to 53 s each on 16 vCPUs.", "Of these, the runs added for the analysis of the shells (methods run: r²SCAN) used 14 vCPU-minutes.", "Of these, the runs added for the analysis of the Fermi level (methods run: r²SCAN) used 9.9 vCPU-minutes.", "A calculation may also rest on runs that weren't added for it."]}}